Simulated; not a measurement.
{"formula": "Na2AuSb", "space_group": "Cmcm", "property": "point defect", "of": {"defect": "interstitial Na"}, "method": {"name": "HSE06 supercell at one k-point, with the atoms held where r²SCAN+rVV10 left them after a search in PBEsol, and corrected for its size", "program": "VASP 6.6.1, with our DFT code for the band gap and the permittivities, and pydefect 0.10.1 for the correction"}, "notes": ["Charges from +1 to −1 were calculated, in a supercell of 48 atoms whose images lie 10.9 Å apart. There, at one mean-value k-point, away from Γ, VASP relaxed seven defect structures with PBEsol, and then, with r²SCAN+rVV10, the best at each charge that the defect held. A relaxation stops, often at its first step in the second functional, once it is predicted to gain under 4 meV more in the first or 8 meV in the second, and that gain is counted. One that runs out of steps may have up to 50 meV left. The size correction (after Kumagai and Oba) uses a static permittivity of 11 to 29 by axis.", "Only its likeliest places were calculated, so a lower one may have been missed. Only the nearest neighbours are listed, so longer bonds may be left out.", "A shallow level's depth isn't the hybrid's own, since the model takes its mass and permittivity from the study in r²SCAN.", "The remaining notes are on the crystal's structure and ground state.", "Without spin–orbit coupling, a narrow gap in r²SCAN+rVV10 of a compound of Sb, Te, Hg or Tl can be too wide as well as too narrow.", "With spin–orbit coupling a gap in r²SCAN+rVV10 is usually too narrow, so it needn't be nearer the real one than the gap without."], "caution": "Some of these results are doubtful; see the notes after them.", "structure": {"cell": {"a": 9.181, "b": 7.519, "c": 5.82}, "sites": [["Na", "8g", 0.1784, 0.3365, 0.25], ["Au", "4a", 0, 0, 0], ["Sb", "4c", 0, 0.7019, 0.25]], "relaxed_in": "r²SCAN+rVV10", "starting_structure": "a measured one from the Crystallography Open Database"}, "values": {"host_band_gap_eV": 0.67, "stable_charges": [1, 0], "transition_levels": [{"charges": "+1/0", "above_valence_band_eV": 0.67, "below_conduction_band_eV": 0.0, "kind": "shallow donor"}]}, "ground_state": {"method": "r²SCAN+rVV10", "program": "our DFT code", "energy_above_hull_meV_per_atom": 0, "magnetic_order": "none"}, "notes_on_the_results": {"notes": ["VASP then ran HSE06 on two of the defect's structures and on the perfect cell, with the atoms held. Those are the states that were stable in r²SCAN or might become so, and the hybrid hasn't tested any other charge. The valence-band top is the perfect cell's highest level, moved by r²SCAN's step from its k-point to the true top, and the gap of 0.7 eV is HSE06's by our DFT code. These values leave out spin–orbit coupling, which narrows the ground state's gap by 0.15 eV.", "As the Fermi level rises through the gap, the defect's charge goes from +1 to 0. (+1/0) is shallow: no deeper state of its electron was found, and a hydrogen-like model with a calculated band mass of 0.25 free-electron masses binds it by under 0.01 eV. No negative state was found to be stable in the gap.", "Counting from the valence-band top, the study from r²SCAN+rVV10's energies, in the same gap, has (+1/0) shallow, under 0.01 eV from the conduction-band bottom by a hydrogen-like model.", "At a charge of +1, it has 2 Au at 2.69 to 3.07 Å, 4 Na at 2.76 to 3.57 Å and 1 Sb at 3.01 Å, and one Na atom has moved 1.1 Å away from it.", "In HSE06 some of the charge is in a band at a charge of 0, so that state is left out.", "These further numbers aren't settled. A state at a charge of 0 isn't counted, since some of the charge is in a band. If it is counted, then by HSE06's own states, at +1 and 0, (+1/0) lies 0.71 eV inside the conduction band. The energy of so spread an electron depends on the cell. At its one k-point, the perfect crystal's lowest empty level lies 1.03 eV above the conduction-band bottom, and the electron gains up to 0.11 eV by exchange with itself."], "on_the_method": {"known_error": "This sort of defect wasn't checked systematically, but donors' levels deeper than 0.1 eV were 0.3 eV from measured ones on average, and anion vacancies' 0.5 eV."}}, "run_times": {"this_property": ["Our DFT code, r²SCAN single point, 2 runs (8 atoms): 9 s (48 k-points) and 17 s (192 k-points) on 4 vCPUs (Intel Xeon).", "Our DFT code, r²SCAN single point with band energies, 2 runs (8 atoms, 120 k-points): 19 s (bands at 64 k-points) and 23 s (bands at 118 k-points) on 4 vCPUs (AMD EPYC).", "Our DFT code, HSE06 single point with band energies (8 atoms, 105 k-points, bands at 7 k-points): 1.9 min on 16 vCPUs (AMD EPYC).", "Our DFT code, r²SCAN single point with band energies (8 atoms, 108 k-points, bands at 4 k-points): 11 s on 4 vCPUs (AMD EPYC).", "Our DFT code, r²SCAN DFPT Γ-point phonons, permittivity and Born charges with their ground state (8 atoms, 192 k-points, 1,200-point k-mesh for the density and further k-points of its own for the field's response): 1.8 min on 16 vCPUs (AMD EPYC).", "pydefect, finite-size charge corrections, 8 runs: 2 to 3 s each on 4 vCPUs, summing to 21 s.", "Its runs, timed or not, include those on the perfect crystal, and the semilocal search for the defect's structures."]}}